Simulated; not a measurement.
{"formula": "Na5SbS4Cl2", "space_group": "Amm2", "property": "relaxed structure and formation energy", "method": {"name": "r²SCAN+rVV10", "program": "dft"}, "notes": ["A learned potential took the relaxation's first steps, and DFT finished it. No distortion of lower symmetry was looked for, except any that an order of spins or orbitals brings, so the crystal may be unstable against one.", "The values with spin–orbit coupling rest on a further run, with no atom moved. All the others leave it out.", "The hull is built from a list of measured and predicted phases of these elements, in the same method. Most of those were relaxed by a learned potential and then loosely by DFT, which in a few left the potential's cell as it was.", "A label such as Na1 counts that element's sites, in the structure's order.", "Our list of phases has no other structure of this formula, so none was compared.", "The gap in r²SCAN+rVV10 is typically 20 to 30% too narrow, by our tests."], "structure": {"cell": {"a": 8.067, "b": 11.135, "c": 6.727}, "sites": [["Na", "2a", 0, 0, 0], ["Na", "8f", 0.2502, 0.1954, 0.4829], ["Sb", "2b", 0.5, 0, 0.9597], ["S", "4c", 0.2658, 0, 0.7547], ["S", "4e", 0.5, 0.1687, 0.1686], ["Cl", "4d", 0, 0.1937, 0.2184]], "relaxed_in": "r²SCAN+rVV10", "before_relaxation": {"source": "a calculated one, made by putting other elements into a structure from the Materials Project or the Crystallography Open Database and relaxing it with the learned potential PET-OMat", "space_group": "Amm2", "cell": {"a": 8.126, "b": 11.69, "c": 6.772}, "sites": [["Na", "2a", 0, 0, 0], ["Na", "8f", 0.2511, 0.1932, 0.4808], ["Sb", "2b", 0.5, 0, 0.9477], ["S", "4c", 0.2649, 0, 0.7425], ["S", "4e", 0.5, 0.1643, 0.1536], ["Cl", "4d", 0, 0.1917, 0.2118]]}}, "values": {"formation_energy_eV_per_atom": -1.312, "energy_above_hull_meV_per_atom": 33, "cohesive_energy_eV_per_atom": 3.26, "band_gap_eV": 2.61, "gap_is_direct": false, "least_direct_gap_eV": 2.7, "density_g_per_cm3": 2.4, "volume_Å3_per_atom": 25.18, "magnetic_order": "none", "formation_energy_with_spin_orbit_eV_per_atom": -1.31, "band_gap_with_spin_orbit_eV": 2.61, "least_direct_gap_with_spin_orbit_eV": 2.7, "dimensions_of_bonding": 3, "is_polar": true, "nearest_neighbours_Å": {"Sb–S": 2.34, "Na–Cl": 2.61}, "neighbours": {"Na1": "2 Cl at 2.61 Å and 2 S at 2.71 Å [NaCl₂S₂ tetrahedron, angles 105 to 111°]", "Na2": "2 Cl at 2.69 and 2.85 Å and 3 S (1 at 2.81, 1 at 2.84 and 1 at 2.94 Å) [distorted NaCl₂S₃ square pyramid]", "Sb": "4 S (2 at 2.34 and 2 at 2.35 Å) [SbS₄ tetrahedron]", "S1": "1 Sb at 2.34 Å and 3 Na (1 at 2.71 and 2 at 2.84 Å)", "S2": "1 Sb at 2.35 Å and 4 Na (2 at 2.81 and 2 at 2.94 Å)", "Cl": "5 Na (1 at 2.61, 2 at 2.69 and 2 at 2.85 Å)"}, "shortest_distances_of_other_pairs_Å": {"Na–Na": 3.58, "Na–Sb": 3.95}, "lowest_mixture_of_other_formulas": [{"formula": "Na3SbS4", "space_group": "P-42_1c", "share_of_atoms": 0.667, "formation_energy_eV_per_atom": -0.943}, {"formula": "NaCl", "space_group": "Fm-3m", "share_of_atoms": 0.333, "formation_energy_eV_per_atom": -2.147, "structure_is_from": "the Materials Project"}], "energy_above_that_mixture_meV_per_atom": 33}, "notes_on_the_results": {"notes": ["Through its 2 S and 2 Cl, Na1 shares corners with 12 Na (Na–Cl/S–Na 93 to 112°) and 2 Sb. Through its 3 S and 2 Cl, Na2 shares edges with 4 Na, and corners with 8 Na (Na–Cl/S–Na 93 to 154°) and 3 Sb. Through its 4 S, Sb shares corners with 14 Na.", "The formation energy is relative to bcc Na, rhombohedral Sb, orthorhombic S₈ and Cl₂ molecules.", "No moments survive from a start with parallel spins.", "The band gap is indirect, from the zone-boundary point k = (0.5, 1, 0) to Γ. The least direct gap lies at the zone-boundary point k = (0, 1, 0). Here k is in the reciprocal axes of the conventional cell."], "on_the_method": {"known_error": "On compounds with a large volume per atom in our tests, it missed measured formation enthalpies by 0.06 eV per atom and volumes by 1.7% on average. Its competing phases and elements may have used any of our builds. Put on one zero, their energies agreed within 0.13 meV per atom in nine of ten, but about one magnetic run in fifty ended in another state."}}, "run_times": {"relaxation_and_ground_state": ["r²SCAN+rVV10 single point, 3 runs (12 atoms): from 13 s (3×3×3 k-mesh) to 30 s (144 k-points) on 4 vCPUs (Intel Xeon), summing to 68 s.", "r²SCAN+rVV10 relaxation (12 atoms, 36 k-points, 5 steps): 25 s on 4 vCPUs (Intel Xeon).", "r²SCAN+rVV10 single point with band energies (12 atoms, 36 k-points, bands at 57 k-points): 15 s on 16 vCPUs (Intel Xeon).", "r²SCAN+rVV10 single point with band energies (12 atoms, 36 k-points, bands at 25 k-points): 20 s on 4 vCPUs (Intel Xeon).", "r²SCAN+rVV10+SOC single point with band energies (12 atoms, 3×3×3 k-mesh, bands at 11 k-points): 10 s on 16 vCPUs (Intel Xeon).", "Together these used 14 vCPU-minutes."]}}